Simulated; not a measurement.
{"formula": "Bi2Se3", "space_group": "P2_1/m", "property": "surface energy and band edges", "of": {"face": "(1 0 1)", "termination": "Bi2Se3, with Bi2Se3 at 3.00 Å beneath it as cut"}, "method": {"name": "r²SCAN+rVV10 on a slab, with HSE06 for the band edges that are marked so", "program": "dft", "known_error": "In our tests on ten faces, ionisation energies were on average 0.4 eV off in HSE06 and 0.8 in r²SCAN, and up to 1.1 and 1.7 too low (MgO), and seven faces' affinities 0.3 and 0.4 eV off on average, and up to 0.9 and 1.2; the surface energy is untested."}, "notes": ["The band edges are the crystal's own, and leave out the face's states in the gap.", "The cut breaks 7.8 Bi–Se (2.85 to 3.06 Å) bonds per nm², for the two new faces together.", "The slab is bare and stoichiometric. A learned potential (PET-OMat) chose its cut and starting positions, from which r²SCAN+rVV10 relaxed it, with its middle held. A reconstruction may have been missed.", "The remaining notes are on the crystal's structure and ground state.", "Without spin–orbit coupling, the gap in r²SCAN+rVV10 of a compound of Pb, Bi or Po can be far wider than the real one, as it is in PbTe and Bi₂Te₃.", "With spin–orbit coupling a gap in r²SCAN+rVV10 is usually too narrow, so it needn't be nearer the real one than the gap without."], "values": {"surface_energy_J_per_m2": 0.4, "ionisation_energy_eV": 5.3, "electron_affinity_eV": 4.19, "ionisation_energy_hse06_eV": 5.44, "electron_affinity_hse06_eV": 4.09, "gap_at_face_eV": 0.99, "filled_surface_states_above_valence_top_eV": 0.13, "tensile_surface_stress_averaged_over_directions_N_per_m": -0.1, "outer_atoms_move_out_from_slab_middle_A": {"Bi": {"least": -0.27, "greatest": -0.06}, "Se": {"least": -0.37, "greatest": -0.05}}}, "structure": {"cell": {"a": 7.2, "b": 4.139, "c": 10.261, "beta": 88.39}, "sites": [["Bi", "2e", 0.0953, 0.25, 0.1455], ["Bi", "2e", 0.747, 0.25, 0.5175], ["Se", "2e", 0.0756, 0.25, 0.6666], ["Se", "2e", 0.4246, 0.25, 0.329], ["Se", "2e", 0.752, 0.25, 0.0148]], "relaxed_in": "r²SCAN+rVV10", "starting_structure": "a calculated one from the Alexandria database", "slab": {"atoms": 40, "thickness_A": 23.9, "surface_cell": {"a": 4.14, "b": 12.37, "gamma": 90.0}}}, "ground_state": {"method": "r²SCAN+rVV10", "program": "dft", "energy_above_hull_meV_per_atom": 13, "magnetic_order": "none"}, "notes_on_the_results": {"notes": ["The values leave out spin–orbit coupling, which takes the crystal's gap from 1.12 to 0.53 eV, and can move both band edges.", "Another cut of this face gives 0.39 J/m².", "The remaining notes are on the crystal's structure and ground state.", "The crystal lies 13 meV per atom above another structure of this formula, a measured one (COD 9011965) in space group R-3m."]}, "run_times": {"this_property": ["The learned potential PET-OMat, first guess at the structure, which DFT may not use (10 atoms): 15 s on 4 vCPUs (AMD EPYC).", "The learned potential PET-OMat, screening and relaxations of candidate slabs, 3 runs (at most 128 atoms): from 37 s (1 face) to 3.1 min (15 faces) on 16 vCPUs (AMD EPYC), summing to 4.6 min.", "r²SCAN+rVV10 relaxation in a fixed cell, 8 runs (cell with vacuum): from 19 s (20 atoms, 8 k-points, 5 steps) to 56 s (40 atoms, 12 k-points, 5 steps) on 16 vCPUs (AMD EPYC), summing to 4.3 min.", "r²SCAN+rVV10 single point, 6 runs: from 8 s (10 atoms, 40 k-points) to 48 s (20 atoms, 10 k-points, cell with vacuum) on 4 vCPUs, summing to 2.2 min.", "r²SCAN+rVV10 single point, 9 runs: from 9 s (10 atoms, 126 k-points) to 38 s (40 atoms, 21 k-points, cell with vacuum) on 16 vCPUs (AMD EPYC), summing to 3.0 min.", "r²SCAN+rVV10 single point with band energies, 4 runs (bands at 21 k-points, cell with vacuum): from 33 s (40 atoms, 10 k-points) to 67 s (40 atoms, 21 k-points) on 16 vCPUs (AMD EPYC), summing to 3.0 min.", "r²SCAN+rVV10 single point with band energies, 2 runs (10 atoms, bands at 1 k-point): 11 s (30 k-points) and 16 s (72 k-points) on 4 vCPUs (AMD EPYC).", "HSE06 single point with band energies (10 atoms, 72 k-points, bands at 7 k-points): 42 s on 16 vCPUs (AMD EPYC).", "HSE06 single point, 4 runs (cell with vacuum): from 34 s (20 atoms, 6 k-points) to 2.8 min (30 atoms, 8 k-points) on 16 vCPUs (AMD EPYC), summing to 4.9 min.", "Together these used 5.6 vCPU-hours.", "These runs were for 4 cuts of its faces together."]}}